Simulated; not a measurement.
{"material": "Rh(001) on ZnWO₄(010) (wolframite structure)", "family": "metal films on oxides and halides", "design": {"metal": "Rh(001)", "substrate": "ZnWO4(010)"}, "interface": "Rh(001) on ZnWO₄(010) (wolframite structure)", "metal_structure": "fcc", "model": "A clean film on a clean face, at 0 K. It is strained to a common cell with at least six of its atoms to a layer, and never to a smaller one or a multiple of that, even where the two lattices match, so it usually meets the face at many different sites. The work of adhesion is the work to part them, or twice the metal's surface energy if that is less. The contact angle follows from it by the Young–Dupré equation.", "method": "r²SCAN+rVV10 with PAW at 450 eV, in the DFT code. The learned potential PET-MAD searched for the face's reconstruction and the film's placing, and DFT relaxed the lowest that it found, with the ceramic's lower half held and the film's outer layers rigid. There is no dipole correction. Each material's crystal and surface energy, and an insulator's band edges, were calculated once beforehand, and aren't among this design's timed runs.", "check_against_measurements": {"summary": "The work of adhesion was compared with published wetting, mostly read at second hand (Harding 1970, Ogino 1973, Li 1992, Gladkikh 2015, and others). Nearly all is of liquid drops, whose works were divided by 0.78, the median ratio of the liquids' measured tensions to the calculated surface energies. On 46 pairs, changes were 0.73 J/m² off, against 0.84 for predicting none, but changes of substrate alone were no better than predicting none, and Fe, Co and Ni on silica came out about 1 J/m² too low. So the least change is supported only for a change of metal. A single contact angle, fitted to all pairs, does better, at 0.60. Pairs that reacted in the laboratory were left out, though some are allowed here, such as Ti on MgO. The angle was not scored, and the height and the barrier are unchecked. Three pairs that were found later, on Y₂O₃ and BaTiO₃, were missed by 0.4 to 0.6 J/m², and leave those figures nearly as they are. Only 16 of the listed crystals were compared, so the rest are unchecked, as are films of Sb, Bi and compounds.", "properties": {"work of adhesion": {"bar": "missed, with an error in a change of 0.73 J/m² where at most 0.45 was allowed, and 73% of signs right where 80% were needed", "least_change_taken_as_resolved": "0.8 J/m²"}}, "failed": {"a work of adhesion's change between two substrates": "an error in a change of 0.68 J/m², against a bar of 0.45 and 0.60 for predicting no change"}}, "warnings": ["A barrier below about 1 eV may be no barrier at all, since r²SCAN's Fermi level stops near its own conduction edge, which lies up to 0.8 eV below HSE06's.", "There is no Hubbard U, and no spin unless the metal is a magnet, so electrons that pass to the oxide's cations are poorly described."], "work_of_adhesion_J_per_m2": 1.25, "work_to_part_J_per_m2": 1.25, "work_to_part_before_sides_relax_J_per_m2": 1.67, "work_to_part_by_PET_MAD_J_per_m2": 0.68, "given_back_as_sides_relax_J_per_m2": {"film": 0.06, "ceramic": 0.35}, "contact_angle_degrees": 126, "metal_surface_energy_J_per_m2": 3.08, "ceramic_surface_energy_mean_of_both_faces_J_per_m2": 0.68, "first_layer_above_highest_ceramic_atom_angstrom": 2.0, "first_layer_to_nearest_ceramic_atom": {"Rh–O": {"least_angstrom": 2.13, "mean_angstrom": 2.47, "film_atoms": 13, "film_atoms_near_the_least": 8, "near_means_within_angstrom": 0.35}, "Rh–Zn": {"least_angstrom": 2.54, "mean_angstrom": 3.01, "film_atoms": 13, "film_atoms_near_the_least": 7, "near_means_within_angstrom": 0.35}, "Rh–W": {"least_angstrom": 3.35, "mean_angstrom": 3.75, "film_atoms": 13, "film_atoms_near_the_least": 4, "near_means_within_angstrom": 0.35}}, "in_the_top_angstrom_of_a_cell_of_the_bare_face": "2 O and 1 Zn", "area_angstrom2": 91.3, "film_principal_strains": [0.0153, -0.0359], "angle_as_laid_between_film_shortest_in_plane_bond_and_face_shortest_repeat_degrees": 35.2, "k_mesh": [3, 3, 1], "electron_barrier_with_HSE06_edges_eV": 0.89, "ceramic_HSE06_gap_on_its_mesh_eV": 4.42, "barrier_range_over_the_middle_atoms_eV": 0.13, "barrier_definition": "The bulk's HSE06 conduction edge, lined up on the electrostatic potential at the slab's middle atoms, less the slab's r²SCAN+rVV10 Fermi level. The range is the span of those atoms' line-ups. That span is between single sites of a thin, relaxed slab, and isn't the mean's error. In 173 test designs the innermost atoms alone moved the mean by at most about 0.25 eV.", "bulk_HSE06_and_r2SCAN_edges_seconds_on_16_CPUs": 89, "crystals": ["ZnWO₄ is indexed in P2/c, with a = 4.657 Å, b = 5.696 Å, c = 4.901 Å, β = 90.5°, as DFT relaxed it. It started from the Crystallography Open Database's entry 1520641, which PET-MAD relaxed first."], "structure_relaxed_by_PET_MAD": {"cell_angstrom": [[-0.076, 9.314, 0.0], [-9.803, 0.0, 0.0], [0.0, 0.0, 28.84]], "elements": ["O", "O", "O", "O", "O", "O", "O", "O", "Zn", "Zn", "Zn", "Zn", "W", "W", "W", "W", "O", "O", "O", "O", "O", "O", "O", "O", "O", "O", "O", "O", "O", "O", "O", "O", "W", "W", "W", "W", "Zn", "Zn", "Zn", "Zn", "O", "O", "O", "O", "O", "O", "O", "O", "O", "O", "O", "O", "O", "O", "O", "O", "Zn", "Zn", "Zn", "Zn", "W", "W", "W", "W", "O", "O", "O", "O", "O", "O", "O", "O", "O", "O", "O", "O", "O", "O", "O", "O", "W", "W", "W", "W", "Zn", "Zn", "Zn", "Zn", "O", "O", "O", "O", "O", "O", "O", "O", "Rh", "Rh", "Rh", "Rh", "Rh", "Rh", "Rh", "Rh", "Rh", "Rh", "Rh", "Rh", "Rh", "Rh", "Rh", "Rh", "Rh", "Rh", "Rh", "Rh", "Rh", "Rh", "Rh", "Rh", "Rh", "Rh", "Rh", "Rh", "Rh", "Rh", "Rh", "Rh", "Rh", "Rh", "Rh", "Rh", "Rh", "Rh", "Rh", "Rh", "Rh", "Rh", "Rh", "Rh", "Rh", "Rh", "Rh", "Rh", "Rh", "Rh", "Rh", "Rh"], "positions_angstrom": [[-2.116, 1.201, 5.503], [-7.018, 1.201, 5.503], [-2.154, 5.858, 5.503], [-7.056, 5.858, 5.503], [-0.356, 3.467, 5.5], [-5.257, 3.467, 5.5], [-0.394, 8.124, 5.5], [-5.295, 8.124, 5.5], [-3.667, 0.006, 6.032], [-8.568, 0.006, 6.032], [-3.705, 4.663, 6.032], [-8.606, 4.663, 6.032], [-1.237, 2.337, 6.558], [-6.138, 2.337, 6.558], [-1.275, 6.994, 6.558], [-6.176, 6.994, 6.558], [-4.63, 1.3, 7.081], [-9.532, 1.3, 7.081], [-4.668, 5.957, 7.081], [-9.57, 5.957, 7.081], [-2.747, 3.365, 7.081], [-7.649, 3.365, 7.081], [-2.785, 8.022, 7.081], [-7.687, 8.022, 7.081], [-0.324, 3.344, 8.253], [-5.225, 3.344, 8.253], [-0.362, 8.001, 8.253], [-5.263, 8.001, 8.253], [-2.159, 1.316, 8.256], [-7.061, 1.316, 8.256], [-2.198, 5.972, 8.256], [-7.099, 5.972, 8.256], [-3.692, 2.326, 8.725], [-8.594, 2.326, 8.725], [-3.73, 6.983, 8.725], [-8.632, 6.983, 8.725], [-1.263, 4.655, 9.477], [-6.164, 4.655, 9.477], [-1.301, 9.312, 9.477], [-6.202, 9.312, 9.477], [-2.954, 3.523, 9.826], [-7.855, 3.523, 9.826], [-2.992, 8.18, 9.826], [-7.893, 8.18, 9.826], [-4.436, 1.134, 9.826], [-9.337, 1.134, 9.826], [-4.474, 5.79, 9.826], [-9.375, 5.79, 9.826], [-1.965, 1.13, 11.292], [-6.877, 1.12, 11.226], [-2.039, 5.802, 11.278], [-6.93, 5.803, 11.21], [-0.49, 3.51, 11.277], [-5.401, 3.511, 11.211], [-0.563, 8.182, 11.292], [-5.453, 8.194, 11.227], [-3.748, 9.307, 11.496], [-8.655, 9.317, 11.497], [-3.723, 4.648, 11.486], [-8.605, 4.659, 11.485], [-1.221, 2.323, 12.38], [-6.124, 2.311, 12.315], [-1.307, 6.988, 12.38], [-6.206, 7.0, 12.315], [-4.564, 1.312, 12.794], [-9.47, 1.309, 12.836], [-4.657, 5.973, 12.766], [-9.563, 5.963, 12.791], [-2.768, 3.349, 12.792], [-7.675, 3.34, 12.767], [-2.86, 8.006, 12.837], [-7.768, 8.001, 12.796], [-0.319, 3.355, 14.08], [-5.218, 3.381, 13.919], [-0.407, 8.003, 14.096], [-5.323, 8.028, 13.964], [-2.122, 1.308, 14.097], [-7.008, 1.284, 13.964], [-2.208, 5.957, 14.079], [-7.113, 5.93, 13.917], [-3.674, 2.366, 14.4], [-8.544, 2.354, 14.404], [-3.784, 6.964, 14.401], [-8.654, 6.951, 14.398], [-1.261, 4.659, 15.367], [-6.163, 4.658, 15.052], [-1.301, 9.313, 15.408], [-6.204, 9.315, 15.192], [-2.982, 3.589, 15.531], [-7.663, 3.462, 15.54], [-3.149, 8.109, 15.638], [-7.814, 7.991, 15.615], [-4.514, 1.322, 15.614], [-9.177, 1.201, 15.634], [-4.668, 5.856, 15.538], [-9.343, 5.729, 15.533], [-10.015, 8.583, 17.718], [-12.189, 10.064, 17.716], [-3.928, 7.956, 17.646], [-6.2, 9.322, 17.764], [-8.471, 10.689, 17.643], [-10.744, 12.2, 17.672], [-12.99, 13.593, 17.597], [-4.746, 11.43, 17.626], [-7.022, 12.913, 17.556], [-9.29, 14.368, 17.596], [-11.46, 6.448, 17.674], [-5.454, 15.049, 17.555], [-7.658, 7.218, 17.626], [-9.556, 6.8, 19.548], [-11.85, 8.243, 19.564], [-3.524, 6.058, 19.5], [-5.751, 7.507, 19.514], [-8.084, 8.957, 19.564], [-10.358, 10.403, 19.563], [-12.65, 11.846, 19.549], [-4.319, 9.689, 19.565], [-6.654, 11.139, 19.514], [-8.88, 12.587, 19.5], [-11.141, 13.98, 19.533], [-5.138, 13.237, 19.45], [-7.34, 14.722, 19.452], [-9.967, 8.607, 21.446], [-12.241, 10.04, 21.446], [-3.929, 7.89, 21.446], [-6.202, 9.323, 21.446], [-8.476, 10.756, 21.446], [-10.75, 12.189, 21.446], [-13.024, 13.622, 21.446], [-4.712, 11.472, 21.446], [-6.986, 12.905, 21.446], [-9.26, 14.338, 21.446], [-11.457, 6.457, 21.446], [-5.495, 15.055, 21.446], [-7.693, 7.174, 21.446], [-9.575, 6.816, 23.34], [-11.849, 8.248, 23.34], [-3.537, 6.099, 23.34], [-5.811, 7.532, 23.34], [-8.085, 8.965, 23.34], [-10.358, 10.398, 23.34], [-12.632, 11.831, 23.34], [-4.32, 9.681, 23.34], [-6.594, 11.114, 23.34], [-8.868, 12.547, 23.34], [-11.142, 13.98, 23.34], [-5.104, 13.264, 23.34], [-7.377, 14.696, 23.34]]}, "structure_relaxed_by_DFT": {"cell_angstrom": [[-0.076, 9.314, 0.0], [-9.803, 0.0, 0.0], [0.0, 0.0, 28.84]], "elements": ["O", "O", "O", "O", "O", "O", "O", "O", "Zn", "Zn", "Zn", "Zn", "W", "W", "W", "W", "O", "O", "O", "O", "O", "O", "O", "O", "O", "O", "O", "O", "O", "O", "O", "O", "W", "W", "W", "W", "Zn", "Zn", "Zn", "Zn", "O", "O", "O", "O", "O", "O", "O", "O", "O", "O", "O", "O", "O", "O", "O", "O", "Zn", "Zn", "Zn", "Zn", "W", "W", "W", "W", "O", "O", "O", "O", "O", "O", "O", "O", "O", "O", "O", "O", "O", "O", "O", "O", "W", "W", "W", "W", "Zn", "Zn", "Zn", "Zn", "O", "O", "O", "O", "O", "O", "O", "O", "Rh", "Rh", "Rh", "Rh", "Rh", "Rh", "Rh", "Rh", "Rh", "Rh", "Rh", "Rh", "Rh", "Rh", "Rh", "Rh", "Rh", "Rh", "Rh", "Rh", "Rh", "Rh", "Rh", "Rh", "Rh", "Rh", "Rh", "Rh", "Rh", "Rh", "Rh", "Rh", "Rh", "Rh", "Rh", "Rh", "Rh", "Rh", "Rh", "Rh", "Rh", "Rh", "Rh", "Rh", "Rh", "Rh", "Rh", "Rh", "Rh", "Rh", "Rh", "Rh"], "positions_angstrom": [[-2.116, 1.201, 5.503], [-7.018, 1.201, 5.503], [-2.154, 5.858, 5.503], [-7.056, 5.858, 5.503], [-0.356, 3.467, 5.5], [-5.257, 3.467, 5.5], [-0.394, 8.124, 5.5], [-5.295, 8.124, 5.5], [-3.667, 0.006, 6.032], [-8.568, 0.006, 6.032], [-3.705, 4.663, 6.032], [-8.606, 4.663, 6.032], [-1.237, 2.337, 6.558], [-6.138, 2.337, 6.558], [-1.275, 6.994, 6.558], [-6.176, 6.994, 6.558], [-4.63, 1.3, 7.081], [-9.532, 1.3, 7.081], [-4.668, 5.957, 7.081], [-9.57, 5.957, 7.081], [-2.747, 3.365, 7.081], [-7.649, 3.365, 7.081], [-2.785, 8.022, 7.081], [-7.687, 8.022, 7.081], [-0.324, 3.344, 8.253], [-5.225, 3.344, 8.253], [-0.362, 8.001, 8.253], [-5.263, 8.001, 8.253], [-2.159, 1.316, 8.256], [-7.061, 1.316, 8.256], [-2.198, 5.972, 8.256], [-7.099, 5.972, 8.256], [-3.692, 2.326, 8.725], [-8.594, 2.326, 8.725], [-3.73, 6.983, 8.725], [-8.632, 6.983, 8.725], [-1.263, 4.655, 9.477], [-6.164, 4.655, 9.477], [-1.301, 9.312, 9.477], [-6.202, 9.312, 9.477], [-2.954, 3.523, 9.826], [-7.855, 3.523, 9.826], [-2.992, 8.18, 9.826], [-7.893, 8.18, 9.826], [-4.436, 1.134, 9.826], [-9.337, 1.134, 9.826], [-4.474, 5.79, 9.826], [-9.375, 5.79, 9.826], [-1.97, 1.134, 11.25], [-6.885, 1.126, 11.2], [-2.042, 5.805, 11.234], [-6.933, 5.804, 11.182], [-0.485, 3.511, 11.233], [-5.395, 3.511, 11.181], [-0.556, 8.181, 11.249], [-5.444, 8.189, 11.199], [-3.748, 9.309, 11.538], [-8.657, 9.32, 11.538], [-3.721, 4.651, 11.525], [-8.608, 4.663, 11.525], [-1.22, 2.326, 12.353], [-6.129, 2.319, 12.303], [-1.306, 6.989, 12.353], [-6.199, 6.996, 12.302], [-4.574, 1.315, 12.767], [-9.476, 1.309, 12.804], [-4.659, 5.967, 12.743], [-9.567, 5.959, 12.754], [-2.76, 3.358, 12.754], [-7.668, 3.35, 12.743], [-2.851, 8.009, 12.803], [-7.753, 8.002, 12.766], [-0.324, 3.36, 14.02], [-5.23, 3.383, 13.895], [-0.408, 8.002, 14.033], [-5.32, 8.021, 13.942], [-2.117, 1.318, 14.034], [-7.006, 1.299, 13.943], [-2.2, 5.959, 14.02], [-7.096, 5.937, 13.896], [-3.674, 2.368, 14.367], [-8.552, 2.358, 14.383], [-3.775, 6.963, 14.383], [-8.653, 6.954, 14.366], [-1.262, 4.66, 15.352], [-6.163, 4.66, 15.071], [-1.301, 9.317, 15.369], [-6.2, 9.317, 15.19], [-2.993, 3.597, 15.492], [-7.705, 3.488, 15.519], [-3.13, 8.115, 15.594], [-7.854, 8.023, 15.566], [-4.471, 1.297, 15.567], [-9.196, 1.205, 15.594], [-4.622, 5.832, 15.519], [-9.334, 5.725, 15.492], [-10.002, 8.586, 17.667], [-12.204, 10.056, 17.667], [-3.934, 7.944, 17.59], [-6.202, 9.321, 17.73], [-8.47, 10.699, 17.59], [-10.748, 12.199, 17.641], [-12.982, 13.586, 17.508], [-4.751, 11.435, 17.567], [-6.993, 12.88, 17.494], [-9.299, 14.37, 17.509], [-11.457, 6.444, 17.641], [-5.486, 15.077, 17.495], [-7.653, 7.208, 17.568], [-9.559, 6.802, 19.492], [-11.842, 8.238, 19.497], [-3.524, 6.064, 19.453], [-5.762, 7.502, 19.472], [-8.084, 8.958, 19.503], [-10.363, 10.405, 19.497], [-12.646, 11.84, 19.492], [-4.319, 9.686, 19.503], [-6.641, 11.141, 19.472], [-8.88, 12.578, 19.453], [-11.141, 13.978, 19.481], [-5.124, 13.249, 19.411], [-7.356, 14.708, 19.411], [-9.966, 8.605, 21.389], [-12.24, 10.038, 21.389], [-3.928, 7.889, 21.389], [-6.201, 9.322, 21.389], [-8.475, 10.754, 21.389], [-10.749, 12.187, 21.389], [-13.023, 13.62, 21.389], [-4.711, 11.471, 21.389], [-6.985, 12.904, 21.389], [-9.258, 14.337, 21.389], [-11.456, 6.456, 21.389], [-5.494, 15.053, 21.389], [-7.692, 7.172, 21.389], [-9.574, 6.814, 23.283], [-11.848, 8.247, 23.283], [-3.536, 6.098, 23.283], [-5.81, 7.53, 23.283], [-8.084, 8.963, 23.283], [-10.357, 10.396, 23.283], [-12.631, 11.829, 23.283], [-4.319, 9.68, 23.283], [-6.593, 11.113, 23.283], [-8.867, 12.546, 23.283], [-11.141, 13.978, 23.283], [-5.102, 13.262, 23.283], [-7.376, 14.695, 23.283]]}, "run_times": ["search of a film's placings with PET-MAD (148 atoms): 90 s on 16 vCPUs (AMD EPYC).", "r²SCAN+rVV10 relaxation of a slab, 5 runs (52 to 148 atoms): 44 to 509 s each on 16 vCPUs (AMD EPYC).", "r²SCAN+rVV10 levels of a slab (148 atoms): 139 s on 16 vCPUs (AMD EPYC)."]}